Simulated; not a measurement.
{"formula": "Au5GaSn", "space_group": "P4/mmm", "property": "Mössbauer parameters", "of": {"nucleus": "119Sn"}, "method": {"name": "r²SCAN", "program": "our DFT code", "known_error": "In our tests its isomer shifts missed 27 measured ones by 0.12 mm/s on average, and its splittings were typically a quarter off, and too large for tin(II)."}, "notes": ["The parameters are for atoms at rest. Velocities are for the γ ray of 23.87 keV. The splitting has the sign of eQVzz, for the excited level's tabulated quadrupole moment Q of −132 mb (Stone, IAEA, INDC(NDS)-0833, 2021).", "The isomer shift is against CaSnO₃ or SnO₂, from the density at the nucleus by a straight line that is fitted to the measured shifts of 27 sites. How well it ranks similar crystals hasn't been tested.", "Spin–orbit coupling is left out, which can move the gradients at and beside Au and Sn. In our tests it moved some heavy elements' by next to nothing, and Bi's in Bi₂Se₃ by over half."], "structure": {"cell": {"a": 4.218, "c": 7.496}, "sites": [["Au", "1a", 0, 0, 0], ["Au", "4i", 0, 0.5, 0.291], ["Ga", "1d", 0.5, 0.5, 0.5], ["Sn", "1c", 0.5, 0.5, 0]], "relaxed_in": "r²SCAN", "starting_structure": "a calculated one from the Alexandria database"}, "values": {"sites": {"Sn": {"isomer_shift_mm_per_s": 2.44, "quadrupole_splitting_mm_per_s": -0.5, "Vzz_1e21_V_per_m2": 6.04, "asymmetry": 0, "Vzz_axis": "along c"}}}, "ground_state": {"method": "r²SCAN", "program": "our DFT code", "energy_above_hull_meV_per_atom": 91, "magnetic_order": "none"}, "repeats": [{"of": "a Mössbauer calculation", "report": ["Mössbauer parameters of ¹¹⁹Sn, by VASP in r²SCAN, for the crystal at rest and without moments. Every atom is held where it was in our DFT code's calculation of the quadrupole splitting.", "Sn: quadrupole splitting −0.48 mm/s, from Vzz = +5.81 along c and η = 0.", "Vzz is in 10²¹ V/m², and the splitting is for Q = −132 mb.", "Spin–orbit coupling is left out, which can move the gradients at and beside Au and Sn.", "By ABINIT in r²SCAN, with every atom held where it was in our DFT code's calculation, the isomer shift of ¹¹⁹Sn is +2.51 mm/s at Sn. ABINIT freezes the core electrons, so it has a straight-line calibration of its own, which misses 27 measured sites by 0.12 mm/s on average.", "ABINIT's shift is for our DFT code's structure, and comes from a line of its own, fitted to nearly the same measured crystals. The number of sites follows from the structure, which the repeat holds, so it isn't checked."]}], "notes_on_the_results": {"notes": ["By Löwdin's projections, Sn's valence shell holds 1.71 s and 2.80 p electrons, of which the p orbital along the axis of Vzz holds 0.86 electrons, and the two across it 0.97 each on average. These counts move charge from anions to cations, so they compare only between sites with like neighbours, and to about 0.03 electron. In our tests an imbalance of under 0.2 electron followed the gradient poorly. In a few test crystals an s electron was worth about +3.6 mm/s of shift, and a p electron −0.4."]}, "run_times": {"this_property": ["Our DFT code, r²SCAN single point with electric field gradients (7 atoms, 3,072 k-points): 29 s on 16 vCPUs (Intel Xeon).", "Our DFT code, r²SCAN single point with electric field gradients (7 atoms, 1,440 k-points): 52 s on 4 vCPUs (Intel Xeon).", "Our DFT code, r²SCAN single point (7 atoms, 648 k-points): 36 s on 4 vCPUs (Intel Xeon).", "Together these used 14 vCPU-minutes."]}}